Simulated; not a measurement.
{"formula": "BaYGe4N7", "space_group": "P6_3mc", "property": "large polarons", "method": {"name": "r²SCAN, by Fröhlich's model and Feynman's solution of it, from the band masses, the Born charges and the vibrations at Γ", "program": "dft", "known_error": "In our tests on six simple semiconductors and halides, the electrons' coupling lay within 20% of the value that follows from measurements in five (listed by Devreese, arXiv:cond-mat/0004497) and was half of it in CuCl (whose measured phonon we took from memory), and holes, edges of d or f bands and compounds of Pb, Bi or Po weren't tested."}, "notes": ["Masses are in electron masses, at the polar phonons' energy from each band edge, and α is the Fröhlich coupling. The model leaves out short-range forces, which can trap a carrier whatever its α.", "The remaining notes are on the crystal's structure and ground state.", "The gap in r²SCAN is typically 20 to 30% too narrow, by our tests."], "structure": {"cell": {"a": 6.288, "c": 10.272}, "sites": [["Ba", "2b", "1/3", "2/3", 0], ["Y", "2b", "1/3", "2/3", 0.3724], ["Ge", "2a", 0, 0, 0.448], ["Ge", "6c", 0.1734, 0.8266, 0.6828], ["N", "2a", 0, 0, 0.2563], ["N", "6c", 0.1581, 0.8419, 0.5053], ["N", "6c", 0.4933, 0.5067, 0.7398]], "relaxed_in": "r²SCAN", "starting_structure": "a guess, made by putting other elements into another crystal's structure, and relaxing or resizing it with learned potentials"}, "values": {"electron_frohlich_coupling": 0.969, "electron_polaron_binding_meV": 56, "electron_polaron_mass_m_e": 0.31, "hole_frohlich_coupling": null, "hole_polaron_binding_meV": null, "hole_polaron_mass_m_e": null, "mean_longitudinal_polar_phonon_meV": 57}, "ground_state": {"method": "r²SCAN", "program": "dft", "energy_above_hull_meV_per_atom": 0, "magnetic_order": "none"}, "notes_on_the_results": {"notes": ["ε∞ is 5.52 and ε₀ is 15.4, and 1/ε∞ − 1/ε₀, as a mean over directions, is 0.116. The longitudinal polar modes that screen most lie between 14 and 105 meV. One mean stands for them only roughly.", "Electrons, at Γ: the conductivity mass is 0.26, and α uses ⟨√m⟩² = 0.26. Summed over the polar modes, α is 0.97, and with a mean phonon of 57 meV the length √(ħ/2mω) is 15.9 Å. The polaron is bound by 56.3 meV, and its mass is 0.31.", "Holes, at Γ: the conductivity mass is 0.96, and α uses ⟨√m⟩² = 1.0. Summed over the polar modes, α is 1.93, and with a mean phonon of 57 meV the length √(ħ/2mω) is 8.0 Å. The polaron is bound by 114 meV, and its mass is 1.5. With the band's anisotropy, the coupling is taken to add to the polaron's mass as α = 2.18 would in a round band. By direction and band, the masses run from about 0.69 to 2.3 or more, so one mass stands for them only roughly. None of these numbers for the holes counts as a value, since in r²SCAN another valley at M, or a flat stretch of the band, lies within 0.05 eV of their edge, and the model leaves that out."]}, "run_times": {"this_property": ["r²SCAN DFPT Γ-point phonons, permittivity and Born charges with their ground state (26 atoms, 75 k-points, further k-points of its own for the field's response): 3.2 min on 16 vCPUs (Intel Xeon).", "r²SCAN single point with band energies (26 atoms, 48 k-points, bands at 42 k-points): 11 s on 16 vCPUs (AMD EPYC).", "r²SCAN single point with band energies, 2 runs (26 atoms, 48 k-points, bands at 15 k-points): 39 to 41 s each on 4 vCPUs (Intel Xeon).", "Together these used 60 vCPU-minutes."]}}